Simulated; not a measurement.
{"formula": "Ca2Ir4GeAs3", "space_group": "P-4m2", "property": "Bader charges", "method": {"name": "r²SCAN, with Bader's analysis of the density", "program": "our DFT code", "known_error": "In our tests on over 100 crystals, our DFT code's and VASP's mean charges of an element differed by 0.01 e in the median, and by about 0.3 e at most, in perchlorates, where our DFT code's match a calculation with all the electrons."}, "notes": ["Sites are numbered by element in the order of the structure's list, and are given only where an element's atoms differ by 0.05 e or more.", "A Bader charge is not an oxidation state: in a salt it's usually smaller, and in an alloy it also counts how the atoms share the space.", "Our own script averages the atoms' charges, and gives any maximum of the density on a bond between two like atoms of a non-metal or metalloid to those atoms.", "Electrons between the atoms, as in an electride, count as an atom's unless the density has a maximum there.", "The values leave out spin–orbit coupling."], "structure": {"cell": {"a": 4.192, "c": 10.175}, "sites": [["Ca", "2g", 0, 0.5, 0.2541], ["Ir", "1a", 0, 0, 0], ["Ir", "1b", 0.5, 0.5, 0], ["Ir", "2g", 0, 0.5, 0.6264], ["Ge", "1c", 0.5, 0.5, 0.5], ["As", "1d", 0, 0, 0.5], ["As", "2g", 0, 0.5, 0.8634]], "relaxed_in": "r²SCAN", "starting_structure": "a calculated one from the Alexandria database"}, "values": {"mean_charges_e": {"Ca": 1.43, "Ir": -0.8, "Ge": 0.44, "As": -0.03}, "charges_of_unlike_sites_e": {"Ir1": -0.53, "Ir2": -0.54, "Ir3": -1.07, "As1": 0.0, "As2": -0.05}, "mean_basin_volumes_Å3": {"Ca": 13.0, "Ir": 21.8, "Ge": 14.5, "As": 17.0}}, "ground_state": {"method": "r²SCAN", "program": "our DFT code", "energy_above_hull_meV_per_atom": 62, "magnetic_order": "none"}, "run_times": {"this_property": ["Our DFT code, r²SCAN single point with Bader charges (10 atoms, 486 k-points): 54 s on 4 vCPUs (AMD EPYC)."]}}